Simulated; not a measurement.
{"formula": "LaScO2S", "space_group": "P4mm", "property": "band gap under pressure", "method": {"name": "r²SCAN, from cells of slightly less and more volume with the shape and atoms relaxed, at 0 K", "program": "dft", "known_error": "In our tests of r²SCAN on nine mostly stiff crystals without moments, the gap's dE/d ln V was on average 1.0 eV from the measured one and its dE/dP 7 meV per GPa, though a soft crystal's error per GPa can be many times that."}, "notes": ["The remaining notes are on the crystal's structure and ground state.", "The gap in r²SCAN is typically 20 to 30% too narrow, by our tests."], "caution": "Some of these results are doubtful; see the notes after them.", "values": {"gap_slope_with_pressure_meV_per_GPa": 15.3, "gap_slope_with_log_volume_eV": -1.47, "least_direct_gap_slope_with_log_volume_eV": null, "hydrostatic_bulk_modulus_GPa": 96.0}, "structure": {"cell": {"a": 3.963, "c": 5.85}, "sites": [["La", "1a", 0, 0, 0], ["Sc", "1b", 0.5, 0.5, 0.35], ["O", "2c", 0.5, 0, 0.2405], ["S", "1b", 0.5, 0.5, 0.7776]], "relaxed_in": "r²SCAN", "starting_structure": "a calculated one from the Alexandria database"}, "ground_state": {"method": "r²SCAN", "program": "dft", "energy_above_hull_meV_per_atom": 29, "band_gap_eV": 3.52, "magnetic_order": "none"}, "notes_on_the_results": {"notes": ["With 2% less and more volume (steps of 0.02 in ln V), and the shape and atoms relaxed, the pressure changes by +1.99 and −1.85 GPa, which is a bulk modulus of 96.0 GPa. Each 1% of volume changes a by 0.21% and c by 0.58%.", "The r²SCAN gap changes by +26 meV when squeezed and by −33 meV when stretched, so dE/d ln V is −1.47 eV and dE/dP is 15.3 meV per GPa.", "The least direct gap changes by +9 meV when squeezed and by −19 meV when stretched. Those make no single slope. The squeezed side alone gives a dE/d ln V of −0.46 eV and the stretched side −0.95, and neither counts as a result."]}, "run_times": {"this_property": ["r²SCAN relaxation in a fixed cell, 7 runs (5 atoms, 392 k-points): from 9 s (2 steps) to 19 s (4 steps) on 4 vCPUs (AMD EPYC), summing to 91 s.", "r²SCAN single point with band energies, 3 runs (5 atoms, 96 k-points, bands at 44 k-points): 7 s each on 4 vCPUs (AMD EPYC), summing to 21 s.", "Together these used 7.5 vCPU-minutes."]}}